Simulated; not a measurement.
{"formula": "CsN3", "space_group": "I4/mcm", "property": "electronic permittivity and Born charges", "method": {"name": "HSE06 perturbation theory, with the ions held, on the structure from r²SCAN", "program": "dft", "known_error": "In our tests of HSE06 on 19 crystals without moments, the electronic permittivity was typically 2% from the measured one, and at worst 35% too low."}, "notes": ["The indices and the reflectance, at normal incidence, hold well below the gap and above the vibrations, and the polarisability is by Clausius and Mossotti's relation. A single permittivity is a mean over directions, and the single index and the reflectance follow from the mean electronic permittivity. The principal indices are listed lowest first, and the birefringence is their spread.", "Tensors have x along a and y in the plane of a and b, and a Born tensor is that of the atom at its site's listed position, with a row for each direction of the field. An element's sites are numbered in the structure's order.", "The structure's stability wasn't tested in HSE06.", "The remaining notes are on the crystal's structure and ground state.", "r²SCAN makes azides too stable beside N₂. So an azide can seem stable though the real one would release energy by giving off N₂.", "The gap in r²SCAN is typically 20 to 30% too narrow, by our tests."], "structure": {"cell": {"a": 6.573, "c": 8.089}, "sites": [["Cs", "4a", 0, 0, 0.25], ["N", "4d", 0, 0.5, 0], ["N", "8h", 0.1267, 0.6267, 0]], "relaxed_in": "r²SCAN", "starting_structure": "a measured one from the Crystallography Open Database"}, "values": {"electronic_permittivity": 2.52, "refractive_index": 1.59, "principal_refractive_indices": [1.47, 1.644, 1.644], "birefringence": 0.175, "reflectance_below_the_gap": 0.052, "electronic_polarisability_Å3_per_formula_unit": 7.02, "electronic_permittivity_tensor": [[2.7, 0, 0], [0, 2.7, 0], [0, 0, 2.16]], "born_charges_e": [{"site": "Cs", "mean": 1.33, "tensor": [[1.31, 0, 0], [0, 1.31, 0], [0, 0, 1.35]]}, {"site": "N1", "mean": 1.39, "tensor": [[2.16, 2.29, 0], [2.29, 2.16, 0], [0, 0, -0.16]]}, {"site": "N2", "mean": -1.36, "tensor": [[-1.74, -1.05, 0], [-1.05, -1.74, 0], [0, 0, -0.59]]}]}, "ground_state": {"method": "r²SCAN", "program": "dft", "energy_above_hull_meV_per_atom": 0, "magnetic_order": "none"}, "run_times": {"this_property": ["HSE06 single point (8 atoms, 16 k-points): 10 s on 16 vCPUs (AMD EPYC).", "HSE06 DFPT permittivity and Born charges with their ground state (8 atoms, 16 k-points, 32-point k-mesh for the field's response in a reduced basis, 384-point k-mesh for the sum of the electric susceptibility, 2×2×2 k-mesh for the exact exchange in that response): 5.9 min on 16 vCPUs (AMD EPYC).", "Together these used 97 vCPU-minutes."]}}